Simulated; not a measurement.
{"property": "core-level binding energies and their shifts (XPS)", "surface": "bare W(110)", "species": "SiCl4 (silicon tetrachloride), after a reaction on the surface. It is split into ClSi (bonded to the surface's W) and 3 × Cl (bonded to the surface's W). Within the adsorbate 3 Si–Cl bonds opened.", "structure_from": "r²SCAN+rVV10 in our DFT code relaxed it, after a search with a learned potential. That search was for the whole adsorbate and met this product on the way, so other products may lie lower, and the barrier to it wasn't calculated. In that functional it lies at -5.50 eV from the clean slab and the free adsorbate.", "series": ["Core levels of the products of the adsorption of the chlorosilanes on bare W(110), changing the number of Cl", "Core levels of the products of the adsorption of the methylchlorosilanes on bare W(110), changing the number of Cl", "Core levels of the products of the adsorption of the compounds SiX4 on bare W(110), changing the ligands", "Core levels of the products of the adsorption of the compounds MCl4 on bare W(110), changing the central atom M", "Core levels of the products of the adsorption of SiCl4 on the close-packed faces of bare metals, changing the metal", "Core levels of the products of the adsorption of SiCl4 on the metals, nitrides and oxides that meet in selective deposition, changing the surface"], "slab": "The slab was cut from the bulk crystal, with 4 atomic layers. The lowest 2 are held at the bulk's places. Here its cell has 64 W, Si and 4 Cl in all, on 1.13 nm², which makes 0.88 of the added species per nm².", "definition": "A binding energy is the energy that takes one electron out of that atom's core shell, with the other electrons relaxed and the nuclei held, as in the main line of an X-ray photoelectron spectrum (XPS). It counts from the Fermi level. For a shift from a gas, the clean face's work function is added. A shift is this line less the other, so that a positive one is a higher binding energy. Its initial-state part is the change in the depth of the shell's Kohn–Sham level without a hole, and its final-state part is the rest, which is negative where the hole is better screened. Satellites, multiplets and vibrations are left out.", "method": "Plane-wave PAW DFT in VASP 6.6.1, in r²SCAN, RPBE and PBEsol, all on that one structure, with a cutoff of 450 eV, real-space projectors, Gaussian smearing of 0.15 eV, a Γ-centred 3×3 mesh, and the Coulomb kernel cut off across the vacuum. The PAW files are W_sv_GW, Si_GW and Cl_GW. Each energy is the difference of two self-consistent total energies, with and without the hole (ΔSCF). The hole is spherical and has no spin, and the rest of the core is frozen. The runs have no spin. The electron goes to the Fermi level. Our own classical correction, for a charge and its mirror image with the calculated dipole, takes out the repulsion of the hole's periodic images. Charges are Bader's, from critic2, and count the hole's own. They're only a rough guide to a shift, since a hole makes its atom's basin swell, and the border between two atoms of one element moves easily. So a species' gain of Bader electrons overstates what the hole draws from the slab, most of all where its atom is bonded to the surface. A bond here is a distance within about 0.4 Å of the sum of two covalent radii.", "scale": "The calculation gives only differences, so each functional is made to match one measured line of each element, which no shift depends on: Si 2p3/2 at 107.1 eV in SiH4 gas (our estimate from the 107.3 eV that Ozaki et al., 2016 give for Si 2p, which we take for the doublet's centre); Cl 2p3/2 at 207.39 eV in HCl gas (as given by Beach, 1985); W 4f7/2 at 31.4 eV from the Fermi level in tungsten (as given by the X-Ray Data Booklet).", "known_errors": "Our lab check was on faces of metals, clean and with atoms or small molecules. r²SCAN missed 19 measured shifts of the substrate's own top atoms by 0.07 eV on average, or 20% of their mean size (RPBE by 0.06 eV and PBEsol by 0.06 eV), and by 0.1 at most, and had the right sign in 15 of the 15 of 0.2 eV or more. It missed 34 binding energies by 0.20 eV on average, or 0.05% (RPBE by 0.26 eV and PBEsol by 0.27 eV), and by 0.7 at most. In a change of those from one species or surface to another it missed by 0.29 eV, or 23% of the changes' mean size. That met our own marks. It had no case like this one, with such a species on this sort of substrate, so these values' errors may be larger. On the molecules by which we chose the PAW files, r²SCAN's shifts differed on average from those of all-electron PySCF, whose whole core relaxes, by 0.18 eV for Si (7%; 6 molecules; 0.11 eV in the final-state part alone), 0.09 eV for Cl (3%; 7 molecules; 0.03 eV in the final-state part alone) and 0.07 eV for W (1%; 4 molecules; 0.03 eV in the final-state part alone). In tests on Al, Cu or Ru, a line moved by 0.02 eV on average and 0.07 at most with the holes twice as far apart, at the same coverage (6 holes, in PBEsol); by 0.01 eV on average and 0.02 at most with a finer k-mesh (6 holes, in PBEsol); by 0.04 eV on average and 0.14 at most with a cutoff of 600 eV and exact projectors (6 holes, in r²SCAN). At the top of a tall species the holes' distance moved one by 0.11 eV. No thicker slab of a metal was tested. No shift of a surface species from a free molecule was checked against measurements, and such a one also has the error of the face's vacuum level. The lines are for this coverage, and include the field of the species in the other cells. In three PBEsol tests outside metals, a quarter of the coverage moved a line by 0.14 to 0.37 eV, or 14 to 27% of the species' change to the vacuum level. A line also depends on its structure: bonds 0.02 Å shorter moved one molecule's Hf 4f by 0.22 eV.", "substrate": {"about": "Its own lines are of a hole in a supercell of 64 atoms of the bulk crystal, at the slab's calculated lattice. The scales' crystals have lattices of their own, so even a pure metal's line can differ a little from the one that sets its scale.", "binding_energy_eV": {"W 4f7/2": {"r²SCAN": 31.39, "RPBE": 31.39, "PBEsol": 31.39}}, "clean_face's_work_function_eV": {"r²SCAN": 4.92, "RPBE": 4.68, "PBEsol": 4.92}, "work_function_with_the_species_in_r²SCAN_eV": 4.71}, "lines": [{"line": "Si 2p3/2", "atom": "Si1", "which_is": "Si in ClSi, bonded to Cl, and to 4 W of the surface", "atoms_like_it_with_itself": 1, "bond_lengths_ang": {"Cl": [2.05], "surface W": [2.42, 2.42, 2.8, 2.81]}, "height_over_the_clean_face's_outermost_heavy_atom_ang": 1.8, "binding_energy_eV": {"r²SCAN": 99.34, "RPBE": 99.39, "PBEsol": 99.53}, "shifts": [{"from": "free SiCl4's Si bonded to 4 Cl", "eV": {"r²SCAN": -5.94, "RPBE": -5.84, "PBEsol": -5.54}, "initial-state_part_in_r²SCAN_eV": -2.52, "final-state_part_in_r²SCAN_eV": -3.42}], "in_r²SCAN": {"bader_charge_without_and_with_the_hole_e": [0.49, -0.18], "species'_gain_of_bader_electrons_with_the_hole": 1.45, "correction_for_the_hole's_images_already_included_eV": 0.0}}, {"line": "Cl 2p3/2", "atom": "Cl2", "which_is": "Cl, bonded to 3 W of the surface", "atoms_like_it_with_itself": 3, "bond_lengths_ang": {"surface W": [2.47, 2.53, 2.61]}, "height_over_the_clean_face's_outermost_heavy_atom_ang": 1.9, "binding_energy_eV": {"r²SCAN": 199.53, "RPBE": 199.58, "PBEsol": 199.62}, "shifts": [{"from": "free SiCl4's Cl bonded to Si", "eV": {"r²SCAN": -2.27, "RPBE": -2.34, "PBEsol": -2.16}, "initial-state_part_in_r²SCAN_eV": 1.06, "final-state_part_in_r²SCAN_eV": -3.33}], "in_r²SCAN": {"bader_charge_without_and_with_the_hole_e": [-0.62, -0.12], "species'_gain_of_bader_electrons_with_the_hole": 0.6, "range_of_the_like_atoms'_initial-state_shifts_from_this_one_eV": [-0.02, 0.07], "correction_for_the_hole's_images_already_included_eV": 0.0}}, {"line": "Cl 2p3/2", "atom": "Cl3", "which_is": "Cl in ClSi, bonded to Si", "atoms_like_it_with_itself": 1, "bond_lengths_ang": {"Si": [2.05]}, "height_over_the_clean_face's_outermost_heavy_atom_ang": 3.9, "binding_energy_eV": {"r²SCAN": 199.16, "RPBE": 199.16, "PBEsol": 199.16}, "shifts": [{"from": "free SiCl4's Cl bonded to Si", "eV": {"r²SCAN": -2.64, "RPBE": -2.76, "PBEsol": -2.62}, "initial-state_part_in_r²SCAN_eV": -0.16, "final-state_part_in_r²SCAN_eV": -2.48}], "in_r²SCAN": {"bader_charge_without_and_with_the_hole_e": [-0.75, -0.08], "species'_gain_of_bader_electrons_with_the_hole": 0.88, "correction_for_the_hole's_images_already_included_eV": -0.07}}, {"line": "W 4f7/2", "atom": "W4", "which_is": "surface W bonded to 10 W, and to Si and Cl of the species", "atoms_like_it_with_itself": 2, "bond_lengths_ang": {"W": "2.68 to 3.33", "species Si": [2.42], "species Cl": [2.62]}, "height_over_the_clean_face's_outermost_heavy_atom_ang": 0.1, "binding_energy_eV": {"r²SCAN": 31.24, "RPBE": 31.23, "PBEsol": 31.23}, "shifts": [{"from": "the substrate's own line", "eV": {"r²SCAN": -0.15, "RPBE": -0.16, "PBEsol": -0.16}, "initial-state_part_in_r²SCAN_eV": -0.05, "final-state_part_in_r²SCAN_eV": -0.1}], "in_r²SCAN": {"bader_charge_without_and_with_the_hole_e": [0.11, -0.52], "correction_for_the_hole's_images_already_included_eV": 0.0}}, {"line": "W 4f7/2", "atom": "W5", "which_is": "surface W bonded to 10 W, and to Si of the species", "atoms_like_it_with_itself": 2, "bond_lengths_ang": {"W": "2.69 to 3.24", "species Si": [2.8]}, "height_over_the_clean_face's_outermost_heavy_atom_ang": 0.1, "binding_energy_eV": {"r²SCAN": 31.24, "RPBE": 31.24, "PBEsol": 31.25}, "shifts": [{"from": "the substrate's own line", "eV": {"r²SCAN": -0.15, "RPBE": -0.15, "PBEsol": -0.14}, "initial-state_part_in_r²SCAN_eV": 0.01, "final-state_part_in_r²SCAN_eV": -0.16}], "in_r²SCAN": {"bader_charge_without_and_with_the_hole_e": [0.1, -0.49], "correction_for_the_hole's_images_already_included_eV": 0.0}}, {"line": "W 4f7/2", "atom": "W6", "which_is": "surface W bonded to 10 W, and to Cl of the species", "atoms_like_it_with_itself": 7, "bond_lengths_ang": {"W": "2.68 to 3.14", "species Cl": [2.53]}, "height_over_the_clean_face's_outermost_heavy_atom_ang": 0.0, "binding_energy_eV": {"r²SCAN": 31.26, "RPBE": 31.26, "PBEsol": 31.26}, "shifts": [{"from": "the substrate's own line", "eV": {"r²SCAN": -0.14, "RPBE": -0.14, "PBEsol": -0.13}, "initial-state_part_in_r²SCAN_eV": 0.04, "final-state_part_in_r²SCAN_eV": -0.18}], "in_r²SCAN": {"bader_charge_without_and_with_the_hole_e": [0.16, -0.42], "range_of_the_like_atoms'_initial-state_shifts_from_this_one_eV": [-0.07, 0.03], "correction_for_the_hole's_images_already_included_eV": 0.0}}], "agreement_of_the_functionals": {"shifts_whose_sign_they_agree_on": 6, "shifts_whose_sign_they_disagree_on": 0, "their_mean_span": "0.12 eV, or 7% of the shifts' mean size"}, "clean_face's_top_atoms'_binding_energies_in_r²SCAN_eV": ["W bonded to 10 W, 0.0 Å deep: 31.16", "W bonded to 14 W, 2.2 Å deep: 31.40"], "structure": {"about": "In Å, with z along the outward normal. The atoms with lines are numbered, and the rest of the species and the slab's nearest atoms follow.", "cell_ang": [[10.951, 0.0, 0.0], [-3.65, 10.325, 0.0], [0.0, 0.0, 21.0]], "atoms": ["Si1 0.00 0.00 0.00", "Cl2 2.55 2.28 0.11", "Cl3 0.01 -0.01 2.05", "W4 -0.93 -1.37 -1.76", "W5 -1.76 1.31 -1.74", "W6 -2.71 -3.92 -1.82", "Cl 1.28 -4.78 0.13", "Cl -2.54 -2.28 0.10", "W 0.96 1.37 -1.75", "W 3.75 1.26 -1.79", "W -3.73 -1.26 -1.80", "W -0.01 -3.89 -1.80", "W 2.74 3.91 -1.81", "W 2.75 -3.85 -1.77", "W 0.95 -6.50 -1.77", "W -3.64 -5.16 -4.00", "W -1.80 -6.44 -1.84", "W -1.83 -2.61 -3.99", "W -0.90 2.58 -3.96", "W 1.79 -1.28 -1.75", "W -4.52 1.29 -1.83", "W -2.72 -0.01 -3.96", "W 0.01 0.00 -3.98", "W -5.51 -3.89 -1.83", "W -0.90 -5.18 -3.97", "W 0.92 -2.58 -3.95", "W 0.01 3.89 -1.83", "W -4.56 -2.58 -3.97", "W -3.63 2.56 -3.99"]}, "run_times": ["the ground state of a slab in VASP, in PBEsol and then RPBE and then r²SCAN (69 atoms): 4,213 s on 16 vCPUs (Intel Xeon).", "a core hole of a slab in VASP, in PBEsol and then RPBE and then r²SCAN, 6 runs (69 atoms): 6,301 to 14,063 s each on 16 vCPUs (AMD EPYC)."]}